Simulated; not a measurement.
{"formula": "Rb2KSnF6", "space_group": "R-3m", "property": "orbital make-up of the electronic states", "method": {"name": "r²SCAN, with Löwdin's projections of the states", "program": "our DFT code", "known_error": "In our tests on 61 crystals, our DFT code and VASP agreed within 0.05 eV on a centre and 1 point on a share nine times in ten, but another choice of orbitals often changes a share by 10 to 60% of itself, and typically moves a centre by 0.1 eV, or by 0.3 for an early metal's d and 0.7 for a metal's p."}, "notes": ["Our DFT code projects the states on free atoms' orbitals, made orthogonal by Löwdin's method, and our own script averages over energy, so counts and shares are approximate.", "A shell's centre is the mean energy of the middle 80% of its filled states, over all its element's atoms, and its marks are the means around their 10% and 90% points. Its count includes its share of the bonds, so a formally empty shell has one too.", "What a shell has below the lowest energy that is counted, as in the 2s bands of N, O and F, is left out, so its count can be short.", "Energies are from the valence-band top, and states are counted down to −12 eV, or −17 for Rb 4p, K 3p and Sn 5s. A shell may have gaps between its marks, so its centre is a mean and needn't be a level. Weight in a distant band can pull a mark far out, and the centre too.", "The shares of the highest filled and the lowest empty state are means over any states that are degenerate with them. Those within 0.3 eV can differ, since a flatter band nearby can outweigh that state.", "These states are calculated without spin–orbit coupling, which would split Rb 4p and Sn 5p.", "The remaining notes are on the crystal's structure and ground state.", "The gap of a halide in r²SCAN is typically 25 to 35% too narrow, by our tests."], "caution": "Some of these results are doubtful; see the notes after them.", "values": {"filled_shells": {"Rb 4p": {"electrons_per_atom": 6.0, "centre_eV": -10.67, "lower_mark_eV": -10.8, "upper_mark_eV": -10.5}, "K 3p": {"electrons_per_atom": 6.0, "centre_eV": -12.98, "lower_mark_eV": -13.0, "upper_mark_eV": -12.9}, "Sn 5s": {"electrons_per_atom": 1.1, "centre_eV": -4.87, "lower_mark_eV": -9.2, "upper_mark_eV": 0.0}, "Sn 5p": {"electrons_per_atom": 0.7, "centre_eV": -5.6, "lower_mark_eV": -7.1, "upper_mark_eV": -4.4}, "F 2p": {"electrons_per_atom": 5.7, "centre_eV": -4.52, "lower_mark_eV": -6.4, "upper_mark_eV": -3.4}}, "shares_within_0.3_eV_of_the_valence_band_top_percent": {"F 2p": 49, "Sn 5s": 43, "the rest": 9}, "shares_within_0.3_eV_of_the_conduction_band_bottom_percent": {"Sn 5s": 32, "F 2p": 17, "the rest": 51}, "shares_of_the_highest_filled_state_percent": {"F 2p": 50, "Sn 5s": 46, "the rest": 5}, "shares_of_the_lowest_empty_state_percent": {"Sn 5s": 26, "F 2p": 15, "the rest": 59}}, "structure": {"cell": {"a": 6.553, "c": 34.026}, "sites": [["Rb", "6c", 0, 0, 0.1451], ["Rb", "6c", 0, 0, 0.2653], ["K", "6c", 0, 0, 0.4046], ["Sn", "3a", 0, 0, 0], ["Sn", "3b", 0, 0, 0.5], ["F", "18h", 0.1414, 0.8586, 0.0336], ["F", "18h", 0.1664, 0.8336, 0.4581]], "relaxed_in": "r²SCAN", "starting_structure": "a calculated one from the Alexandria database"}, "ground_state": {"method": "r²SCAN", "program": "our DFT code", "energy_above_hull_meV_per_atom": 84, "magnetic_order": "none"}, "notes_on_the_results": {"notes": ["The highest energy at which Rb 4p holds most of the states is −10.45 eV, and the next band begins 1.15 eV above that. The highest energy at which K 3p holds most of the states is −12.95 eV, and the next band begins 2.10 eV above that.", "The rest of the states lies in shells that aren't named, such as most elements' outer s, or in no orbital, as between the atoms. At the conduction-band bottom it is so large that the named shells are a poor description. Most metals' empty p shells aren't projected on, so their neighbours' counts and shares take in part of that weight."]}, "run_times": {"this_property": ["Our DFT code, r²SCAN single point with density of states (20 atoms, 5×5×5 k-mesh, 10×10×10 k-mesh for the density of states): 26 s on 16 vCPUs (AMD EPYC)."]}}